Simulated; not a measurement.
{"series": "Capture at the levels of Se_N in β-Si₃N₄", "what_changes": "the charge", "about": "These values are gathered from the members' own records, and the series may have further members that aren't given here. A pair of members is compared in the methods that have both. The methods disagree on it if two put it in opposite orders, each by more than any stated margin, and it's otherwise too close to tell if one is within that margin. Signs are counted likewise. A percentage is null where the mean size is within the margin. Agreement between methods doesn't show that they're right.", "quantities": [{"quantity": "the level above the valence band, in eV", "methods_and_checks": ["DFT, in supercells of 120 to 224 sites, with the screened hybrid HSE06, r²SCAN with 1/ε∞ of exact exchange (DD-r²SCAN), the middle-range hybrid HISS and plain r²SCAN. Each has its own band edges and its own curves, along the line between the two charges' minima. A small v is a vacancy. HSE06's levels passed their lab check, missing 55 measured ones, mostly in Si, Ge and GaN, by 0.13 eV on average (10% of the gap), while HISS's and r²SCAN's failed it. HSE06's differences within a host missed by 0.14 eV, nearly their own mean size, its only three in oxides were about 0.4 eV too shallow, and no gate oxide or silicon nitride was checked."], "members": [{"member": "(0/-1)", "note": "It lies on site 1 of N's 2 kinds (3 Si at a mean 1.73 Å in the crystal). 0 is never the stable charge.", "HSE06": 3.56, "DD-r²SCAN": 4.32, "HISS": 4.28, "r²SCAN": 3.01}, {"member": "(-2/-3)", "note": "It lies on site 2 of N's 2 kinds (3 Si at a mean 1.74 Å in the crystal). -2 is never the stable charge. Its own record has further notes. In Se_N(-2), Se has left its site. In Se_N(-3), Se has left its site.", "HSE06": 4.42, "DD-r²SCAN": 5.15, "HISS": 5.09, "r²SCAN": 3.87}], "agreement": {"margin": 0.03, "all methods": {"on_each_member's_sign": {"disagree": 0}, "on_each_pair's_order": {"disagree": 0}}, "DD-r²SCAN against HSE06": {"on_each_member's_sign": {"disagree": 0}, "on_each_pair's_order": {"disagree": 0}, "mean_difference": 0.745, "mean_absolute_difference_as_percent_of_the_mean_size": 18.7, "mean_absolute_difference_in_changes_between_members_as_percent_of_their_mean_size": 3.5}, "HISS against HSE06": {"on_each_member's_sign": {"disagree": 0}, "on_each_pair's_order": {"disagree": 0}, "mean_difference": 0.695, "mean_absolute_difference_as_percent_of_the_mean_size": 17.4, "mean_absolute_difference_in_changes_between_members_as_percent_of_their_mean_size": 5.8}, "r²SCAN against HSE06": {"on_each_member's_sign": {"disagree": 0}, "on_each_pair's_order": {"disagree": 0}, "mean_difference": -0.55, "mean_absolute_difference_as_percent_of_the_mean_size": 13.8, "mean_absolute_difference_in_changes_between_members_as_percent_of_their_mean_size": 0.0}}}, {"quantity": "the mean of the two charges' relaxation energies, in eV", "methods_and_checks": ["DFT, in supercells of 120 to 224 sites, with the screened hybrid HSE06, r²SCAN with 1/ε∞ of exact exchange (DD-r²SCAN), the middle-range hybrid HISS and plain r²SCAN. Each has its own band edges and its own curves, along the line between the two charges' minima. A small v is a vacancy. These missed their lab check: 20 in HSE06, mostly in GaN, were too large by 0.17 eV on average (53% of their mean), as an offset and not a factor, though changes within a host were good to 28%."], "members": [{"member": "(0/-1)", "note": "It lies on site 1 of N's 2 kinds (3 Si at a mean 1.73 Å in the crystal). 0 is never the stable charge.", "HSE06": 1.32, "DD-r²SCAN": 1.37, "HISS": 1.41, "r²SCAN": 1.26}, {"member": "(-2/-3)", "note": "It lies on site 2 of N's 2 kinds (3 Si at a mean 1.74 Å in the crystal). -2 is never the stable charge. Its own record has further notes. In Se_N(-2), Se has left its site. In Se_N(-3), Se has left its site.", "HSE06": 1.21, "DD-r²SCAN": 1.3, "HISS": 1.36, "r²SCAN": 1.18}], "agreement": {"margin": 0.03, "all methods": {"on_each_member's_sign": {"disagree": 0}, "on_each_pair's_order": {"disagree": 0}}, "DD-r²SCAN against HSE06": {"on_each_member's_sign": {"disagree": 0}, "on_each_pair's_order": {"disagree": 0}, "mean_difference": 0.07, "mean_absolute_difference_as_percent_of_the_mean_size": 5.5, "mean_absolute_difference_in_changes_between_members_as_percent_of_their_mean_size": 36.4}, "HISS against HSE06": {"on_each_member's_sign": {"disagree": 0}, "on_each_pair's_order": {"disagree": 0}, "mean_difference": 0.12, "mean_absolute_difference_as_percent_of_the_mean_size": 9.5, "mean_absolute_difference_in_changes_between_members_as_percent_of_their_mean_size": 54.5}, "r²SCAN against HSE06": {"on_each_member's_sign": {"disagree": 0}, "on_each_pair's_order": {"disagree": 0}, "mean_difference": -0.045, "mean_absolute_difference_as_percent_of_the_mean_size": 3.6, "mean_absolute_difference_in_changes_between_members_as_percent_of_their_mean_size": 27.3}}}, {"quantity": "the classical barrier to capturing an electron, in eV, where the level is in the gap and the curves give one under 2.5", "methods_and_checks": ["DFT, in supercells of 120 to 224 sites, with the screened hybrid HSE06, r²SCAN with 1/ε∞ of exact exchange (DD-r²SCAN), the middle-range hybrid HISS and plain r²SCAN. Each has its own band edges and its own curves, along the line between the two charges' minima. A small v is a vacancy. These missed their lab check: half of 16 in HSE06 were 0.12 to 2.3 eV where the measured activation energy is under 0.09, so a high one doesn't show that the real capture is slow."], "members": [{"member": "(0/-1)", "note": "It lies on site 1 of N's 2 kinds (3 Si at a mean 1.73 Å in the crystal). 0 is never the stable charge.", "r²SCAN": 0.09}, {"member": "(-2/-3)", "note": "It lies on site 2 of N's 2 kinds (3 Si at a mean 1.74 Å in the crystal). -2 is never the stable charge. Its own record has further notes. In Se_N(-2), Se has left its site. In Se_N(-3), Se has left its site. DD-r²SCAN's and HISS's rest on an extended curve."}]}]}